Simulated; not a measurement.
{"formula": "Au2GeBi", "space_group": "R3m", "property": "relaxed structure and formation energy", "method": {"name": "r²SCAN", "program": "dft", "known_error": "On compounds other than oxides and halides in our tests, it missed measured formation enthalpies by 0.06 eV per atom and volumes by 1.6% on average. Its competing phases and elements may have used any of our builds. Put on one zero, their energies agreed within 0.13 meV per atom in nine of ten, but about one magnetic run in fifty ended in another state."}, "notes": ["A learned potential took the relaxation's first steps, and DFT finished it. No distortion of lower symmetry was looked for, except any that an order of spins or orbitals brings, so the crystal may be unstable against one.", "The values with spin–orbit coupling rest on a further run, with no atom moved. All the others leave it out. In our tests on four compounds of Pb, formation energies lay 0.12 eV per atom below measured enthalpies on average without the coupling, and 0.03 below with it.", "The hull is built from a list of measured and predicted phases of these elements, in the same method. Most of those were relaxed by a learned potential and then loosely by DFT, which in a few left the potential's cell as it was.", "In our tests the cohesive energies of 22 transition metals missed by 0.4 eV per atom on average, and a compound carries its elements' errors in proportion.", "Without spin–orbit coupling, which lowers free atoms of Tl, Pb, Bi and Po, the cohesive energy is too high.", "The states at the Fermi level are averaged over about 0.1 eV.", "A label such as Au1 counts that element's sites, in the structure's order.", "The formation energy is relative to fcc Au, diamond Ge and rhombohedral Bi.", "Our list of phases has no other structure of this formula, so none was compared."], "values": {"formation_energy_eV_per_atom": 0.134, "energy_above_hull_meV_per_atom": 140, "cohesive_energy_eV_per_atom": 3.12, "band_gap_eV": 0.0, "states_at_fermi_level_per_eV_per_atom": 0.46, "unenhanced_sommerfeld_coefficient_mJ_per_K2_per_mol_of_atoms": 1.07, "density_g_per_cm3": 12.38, "volume_Å3_per_atom": 22.64, "magnetic_order": "none", "formation_energy_with_spin_orbit_eV_per_atom": 0.158, "band_gap_with_spin_orbit_eV": 0.0, "states_at_fermi_level_with_spin_orbit_per_eV_per_atom": 0.43, "dimensions_of_bonding": 3, "is_polar": true, "nearest_neighbours_Å": {"Au–Ge": 2.66, "Au–Bi": 2.99}, "neighbours": {"Au1": "3 Ge at 2.69 Å and 3 Bi at 3.03 Å", "Au2": "3 Ge at 2.66 Å and 3 Bi at 2.99 Å", "Ge": "6 Au (3 at 2.66 and 3 at 2.69 Å) and 1 Bi at 3.20 Å", "Bi": "6 Au (3 at 2.99 and 3 at 3.03 Å) and 1 Ge at 3.20 Å"}, "shortest_distances_of_other_pairs_Å": {"Au–Au": 3.46}, "lowest_mixture_of_other_formulas": [{"formula": "AuBi", "space_group": "P6_3/mmc", "share_of_atoms": 0.5, "formation_energy_eV_per_atom": -0.012, "structure_is_from": "Alexandria"}, {"formula": "Au", "share_of_atoms": 0.25}, {"formula": "Ge", "share_of_atoms": 0.25}], "energy_above_that_mixture_meV_per_atom": 140}, "structure": {"cell": {"a": 4.078, "c": 18.869}, "sites": [["Au", "3a", 0, 0, 0], ["Au", "3a", 0, 0, 0.1989], ["Ge", "3a", 0, 0, 0.5982], ["Bi", "3a", 0, 0, 0.7679]], "relaxed_in": "r²SCAN", "before_relaxation": {"source": "a calculated one from the Alexandria database", "space_group": "R3m", "cell": {"a": 4.199, "c": 18.336}, "sites": [["Au", "3a", 0, 0, 0], ["Au", "3a", 0, 0, 0.1995], ["Ge", "3a", 0, 0, 0.5972], ["Bi", "3a", 0, 0, 0.7693]]}}, "notes_on_the_results": {"notes": ["No lower state came from starting with parallel or opposed spins."]}, "run_times": {"relaxation_and_ground_state": ["The learned potential PET-MAD, first guess at the structure, which DFT may not use (4 atoms): 11 s on 4 vCPUs (Intel Xeon).", "r²SCAN single point, 8 runs: from 10 s (4 atoms, 392 k-points, light settings) to 63 s (8 atoms, 196 k-points, spin-polarised, light settings) on 4 vCPUs (Intel Xeon), summing to 3.6 min.", "r²SCAN relaxation (4 atoms, 500 k-points, 5 steps): 21 s on 4 vCPUs (Intel Xeon).", "r²SCAN relaxation (4 atoms, 2,560 k-points, 6 steps): 9 s on 16 vCPUs (AMD EPYC).", "r²SCAN single point with band energies (4 atoms, 500 k-points, bands at 264 k-points): 29 s on 4 vCPUs (Intel Xeon).", "r²SCAN single point with density of states (4 atoms, 1,568 k-points): 35 s on 4 vCPUs (Intel Xeon).", "r²SCAN+SOC single point with density of states (4 atoms, 1,568 k-points): 13 s on 16 vCPUs (AMD EPYC).", "Together these used 27 vCPU-minutes."]}}